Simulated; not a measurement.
{"formula": "La2Bi2OS4F", "space_group": "P-4m2", "property": "plasma frequency and Fermi velocity", "method": {"name": "r²SCAN", "program": "The DFT code and BoltzTraP2 26.3.1", "known_error": "In our tests on 28 metals, its plasma frequencies missed the measured ones by 13% in the median and were mostly too high, most of all in the magnets Fe and FeSn, at 1.7 and 2.6 times the measured."}, "notes": ["BoltzTraP2 interpolated the bands from 4216 irreducible k-points. The sums over the Fermi surface are at 300 K, without spin–orbit coupling. The plasma frequency is Drude's, unscreened. All electrons are taken to have one mean free path λ, which isn't calculated. Correlations that make electrons heavier are left out."], "caution": "Some of these results are doubtful; see the notes after them.", "values": {"plasma_frequency_eV": 4.41, "rms_fermi_velocity_1e5_m_per_s": 7.84, "resistivity_times_mean_free_path_1e-16_ohm_m2": 21.2, "lowest_plasma_frequency_eV": 0.15, "highest_plasma_frequency_eV": 5.4, "resistivity_times_mean_free_path_along_best_axis_1e-16_ohm_m2": 14.1, "resistivity_times_mean_free_path_along_worst_axis_1e-16_ohm_m2": null}, "structure": {"cell": {"a": 4.078, "c": 13.278}, "sites": [["La", "2g", 0, 0.5, 0.106], ["Bi", "2g", 0, 0.5, 0.6172], ["O", "1a", 0, 0, 0], ["S", "2g", 0, 0.5, 0.3796], ["S", "2g", 0, 0.5, 0.8142], ["F", "1b", 0.5, 0.5, 0]], "relaxed_in": "r²SCAN", "starting_structure": "a calculated one from the Materials Project"}, "ground_state": {"method": "r²SCAN", "program": "dft", "energy_above_hull_meV_per_atom": 56, "magnetic_order": "none"}, "notes_on_the_results": {"notes": ["The plasma frequency is 5.40 eV in the ab plane and 0.15 along c, with a root mean square of 4.41. On their own k-mesh, these sums have 0.27 states per eV and atom at the Fermi level.", "The resistivity times λ is 14.1 × 10⁻¹⁶ Ω m² in the ab plane and 9000 along c, with a harmonic mean of 21.2. A product of over 999 isn't given as a value, since it is only rough, and the k-mesh's noise can make it far too low.", "A plasma frequency under 0.2 eV may be mostly the k-mesh's noise."]}, "run_times": {"this_property": ["r²SCAN single point with band energies (10 atoms, 196 k-points, bands at 45 k-points): 24 s on 4 vCPUs (AMD EPYC).", "r²SCAN single point with band energies, 11 runs (10 atoms, 196 k-points): from 10 s (bands at 110 k-points) to 1.7 min (bands at 1,598 k-points) on 16 vCPUs, summing to 6.3 min.", "BoltzTraP2, band interpolation and Boltzmann transport, 5 runs (10 atoms, 4 bands): from 4 s (45 irreducible k-points) to 21 s (1,598 irreducible k-points) on 4 vCPUs (AMD EPYC), summing to 41 s.", "BoltzTraP2, band interpolation and Boltzmann transport (10 atoms, 4 bands, 4,216 irreducible k-points): 93 s on 32 vCPUs (AMD EPYC).", "Together these used 2.6 vCPU-hours."]}}